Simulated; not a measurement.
{"series": "A free film of tetragonal (P4₂/nmc) HfO2 with (100) faces, 8 layers of cations thick, at its crystal's own lattice, with n × (O added as a peroxide) on each face of the cell", "what_changes": "the number n", "about": "These values are gathered from the members' own records, and the series may have further members that aren't given here. A pair of members is compared in the methods that have both. The methods disagree on it if two put it in opposite orders, each by more than any stated margin, and it's otherwise too close to tell if one is within that margin. Signs are counted likewise. A percentage is null where the mean size is within the margin. Agreement between methods doesn't show that they're right.", "quantities": [{"quantity": "the mean surface energy of its two faces, against free O2 at 0 K, in J/m²", "methods_and_checks": ["Single points, in VASP unless another code is named, on r²SCAN+rVV10 structures that the learned potential PET-MAD searched, at 0 K with static nuclei. One-shot HSE06 is HSE06's energy and levels on r²SCAN+rVV10's orbitals, without self-consistency. It hasn't been checked against measurements. A search with twice the effort, from another seed, found a lower form, by over 0.02 J/m², in 3 of 34 films with an ending or moved ions that keep their phase. The largest gain was 0.09 J/m², or 8% of their mean surface energy. The records give the forms so found, but a film with no such start may have missed as much."], "members": [{"member": "n = 1", "note": "A film that we count as having left this phase is 0.30 J/m² lower in r²SCAN+rVV10. Any faces with which it leaves its phase are passed over, so its faces needn't be those that it has at other thicknesses.", "r²SCAN+rVV10": 1.948, "r²SCAN": 1.743, "PBEsol": 1.549, "LDA": 1.648, "one-shot HSE06": 1.683, "HSE06": 1.679}, {"member": "n = 3", "note": "A film that we count as having left this phase is 0.29 J/m² lower in r²SCAN+rVV10. Any faces with which it leaves its phase are passed over, so its faces needn't be those that it has at other thicknesses.", "r²SCAN+rVV10": 2.436, "r²SCAN": 2.308, "PBEsol": 2.028, "LDA": 1.912, "one-shot HSE06": 2.333}], "agreement": {"margin": 0.02, "all methods": {"on_each_member's_sign": {"agree": 2, "disagree": 0}, "on_each_pair's_order": {"agree": 1, "disagree": 0}}, "r²SCAN against r²SCAN+rVV10": {"on_each_member's_sign": {"agree": 2, "disagree": 0}, "on_each_pair's_order": {"agree": 1, "disagree": 0}, "mean_difference": -0.166, "mean_absolute_difference_as_percent_of_the_mean_size": 7.6, "mean_absolute_difference_in_changes_between_members_as_percent_of_their_mean_size": 15.8}, "PBEsol against r²SCAN+rVV10": {"on_each_member's_sign": {"agree": 2, "disagree": 0}, "on_each_pair's_order": {"agree": 1, "disagree": 0}, "mean_difference": -0.403, "mean_absolute_difference_as_percent_of_the_mean_size": 18.4, "mean_absolute_difference_in_changes_between_members_as_percent_of_their_mean_size": 1.8}, "LDA against r²SCAN+rVV10": {"on_each_member's_sign": {"agree": 2, "disagree": 0}, "on_each_pair's_order": {"agree": 1, "disagree": 0}, "mean_difference": -0.412, "mean_absolute_difference_as_percent_of_the_mean_size": 18.8, "mean_absolute_difference_in_changes_between_members_as_percent_of_their_mean_size": 45.9}, "one-shot HSE06 against r²SCAN+rVV10": {"on_each_member's_sign": {"agree": 2, "disagree": 0}, "on_each_pair's_order": {"agree": 1, "disagree": 0}, "mean_difference": -0.184, "mean_absolute_difference_as_percent_of_the_mean_size": 8.4, "mean_absolute_difference_in_changes_between_members_as_percent_of_their_mean_size": 33.2}}}, {"quantity": "the film's energy over the compound's usual crystal, against free O2 at 0 K, in meV per cation", "methods_and_checks": ["Single points, in VASP unless another code is named, on r²SCAN+rVV10 structures that the learned potential PET-MAD searched, at 0 K with static nuclei. One-shot HSE06 is HSE06's energy and levels on r²SCAN+rVV10's orbitals, without self-consistency. It hasn't been checked against measurements. A search with twice the effort, from another seed, found a lower form, by over 0.02 J/m², in 3 of 34 films with an ending or moved ions that keep their phase. The largest gain was 0.09 J/m², or 8% of their mean surface energy. The records give the forms so found, but a film with no such start may have missed as much."], "members": [{"member": "n = 1", "note": "A film that we count as having left this phase is 0.30 J/m² lower in r²SCAN+rVV10. Any faces with which it leaves its phase are passed over, so its faces needn't be those that it has at other thicknesses.", "r²SCAN+rVV10": 686.6, "r²SCAN": 647.4, "PBEsol": 579.2, "LDA": 587.3, "one-shot HSE06": 638.4, "HSE06": 636.5}, {"member": "n = 3", "note": "A film that we count as having left this phase is 0.29 J/m² lower in r²SCAN+rVV10. Any faces with which it leaves its phase are passed over, so its faces needn't be those that it has at other thicknesses.", "r²SCAN+rVV10": 826.8, "r²SCAN": 809.7, "PBEsol": 716.6, "LDA": 663.0, "one-shot HSE06": 824.7}], "agreement": {"margin": 3.0, "all methods": {"on_each_member's_sign": {"agree": 2, "disagree": 0}, "on_each_pair's_order": {"agree": 1, "disagree": 0}}, "r²SCAN against r²SCAN+rVV10": {"on_each_member's_sign": {"agree": 2, "disagree": 0}, "on_each_pair's_order": {"agree": 1, "disagree": 0}, "mean_difference": -28.1, "mean_absolute_difference_as_percent_of_the_mean_size": 3.7, "mean_absolute_difference_in_changes_between_members_as_percent_of_their_mean_size": 15.8}, "PBEsol against r²SCAN+rVV10": {"on_each_member's_sign": {"agree": 2, "disagree": 0}, "on_each_pair's_order": {"agree": 1, "disagree": 0}, "mean_difference": -109.0, "mean_absolute_difference_as_percent_of_the_mean_size": 14.4, "mean_absolute_difference_in_changes_between_members_as_percent_of_their_mean_size": 2.0}, "LDA against r²SCAN+rVV10": {"on_each_member's_sign": {"agree": 2, "disagree": 0}, "on_each_pair's_order": {"agree": 1, "disagree": 0}, "mean_difference": -132.0, "mean_absolute_difference_as_percent_of_the_mean_size": 17.4, "mean_absolute_difference_in_changes_between_members_as_percent_of_their_mean_size": 46.0}, "one-shot HSE06 against r²SCAN+rVV10": {"on_each_member's_sign": {"agree": 2, "disagree": 0}, "on_each_pair's_order": {"agree": 1, "disagree": 0}, "mean_difference": -25.1, "mean_absolute_difference_as_percent_of_the_mean_size": 3.3, "mean_absolute_difference_in_changes_between_members_as_percent_of_their_mean_size": 32.9}}}, {"quantity": "the film's gap, in eV", "methods_and_checks": ["Single points, in VASP unless another code is named, on r²SCAN+rVV10 structures that the learned potential PET-MAD searched, at 0 K with static nuclei. One-shot HSE06 is HSE06's energy and levels on r²SCAN+rVV10's orbitals, without self-consistency. The crystals' ionisation energies in HSE06, one-shot or self-consistent, against 9 from photoemission on oxides and GaN: 7% off on average (our mark is 10%), and 3 are too large in size; the changes between them are 71% off (mark 50%), and 24 of 27 go the right way. This missed our marks. A search with twice the effort, from another seed, found a lower form, by over 0.02 J/m², in 3 of 34 films with an ending or moved ions that keep their phase. The largest gain was 0.09 J/m², or 8% of their mean surface energy. The records give the forms so found, but a film with no such start may have missed as much. One-shot gaps are wider than self-consistent ones by 10% in TiO2, 32% in CeO2, and within 5% of them in our other compounds that had both."], "members": [{"member": "n = 1", "note": "A film that we count as having left this phase is 0.30 J/m² lower in r²SCAN+rVV10. Any faces with which it leaves its phase are passed over, so its faces needn't be those that it has at other thicknesses.", "r²SCAN+rVV10": 4.06, "one-shot HSE06": 5.36, "HSE06": 5.25}, {"member": "n = 3", "note": "A film that we count as having left this phase is 0.29 J/m² lower in r²SCAN+rVV10. Any faces with which it leaves its phase are passed over, so its faces needn't be those that it has at other thicknesses.", "r²SCAN+rVV10": 3.17, "one-shot HSE06": 4.68}], "agreement": {"margin": 0.05, "all methods": {"on_each_member's_sign": {"agree": 2, "disagree": 0}, "on_each_pair's_order": {"agree": 1, "disagree": 0}}, "one-shot HSE06 against r²SCAN+rVV10": {"on_each_member's_sign": {"agree": 2, "disagree": 0}, "on_each_pair's_order": {"agree": 1, "disagree": 0}, "mean_difference": 1.41, "mean_absolute_difference_as_percent_of_the_mean_size": 38.9, "mean_absolute_difference_in_changes_between_members_as_percent_of_their_mean_size": 23.6}}}, {"quantity": "the crystal's ionisation energy through the film's faces, as their mean, in eV", "methods_and_checks": ["Single points, in VASP unless another code is named, on r²SCAN+rVV10 structures that the learned potential PET-MAD searched, at 0 K with static nuclei. One-shot HSE06 is HSE06's energy and levels on r²SCAN+rVV10's orbitals, without self-consistency. The crystals' ionisation energies in HSE06, one-shot or self-consistent, against 9 from photoemission on oxides and GaN: 7% off on average (our mark is 10%), and 3 are too large in size; the changes between them are 71% off (mark 50%), and 24 of 27 go the right way. This missed our marks. A search with twice the effort, from another seed, found a lower form, by over 0.02 J/m², in 3 of 34 films with an ending or moved ions that keep their phase. The largest gain was 0.09 J/m², or 8% of their mean surface energy. The records give the forms so found, but a film with no such start may have missed as much. One-shot gaps are wider than self-consistent ones by 10% in TiO2, 32% in CeO2, and within 5% of them in our other compounds that had both."], "members": [{"member": "n = 1", "note": "A film that we count as having left this phase is 0.30 J/m² lower in r²SCAN+rVV10. Any faces with which it leaves its phase are passed over, so its faces needn't be those that it has at other thicknesses.", "r²SCAN+rVV10": 7.07, "one-shot HSE06": 7.78, "HSE06": 7.77}, {"member": "n = 3", "note": "A film that we count as having left this phase is 0.29 J/m² lower in r²SCAN+rVV10. Any faces with which it leaves its phase are passed over, so its faces needn't be those that it has at other thicknesses.", "r²SCAN+rVV10": 8.85, "one-shot HSE06": 9.56}], "agreement": {"margin": 0.05, "all methods": {"on_each_member's_sign": {"agree": 2, "disagree": 0}, "on_each_pair's_order": {"agree": 1, "disagree": 0}}, "one-shot HSE06 against r²SCAN+rVV10": {"on_each_member's_sign": {"agree": 2, "disagree": 0}, "on_each_pair's_order": {"agree": 1, "disagree": 0}, "mean_difference": 0.71, "mean_absolute_difference_as_percent_of_the_mean_size": 8.9, "mean_absolute_difference_in_changes_between_members_as_percent_of_their_mean_size": 0.0}}}, {"quantity": "the mean surface stress, in N/m", "methods_and_checks": ["Single points, in VASP unless another code is named, on r²SCAN+rVV10 structures that the learned potential PET-MAD searched, at 0 K with static nuclei. One-shot HSE06 is HSE06's energy and levels on r²SCAN+rVV10's orbitals, without self-consistency. It hasn't been checked against measurements. A search with twice the effort, from another seed, found a lower form, by over 0.02 J/m², in 3 of 34 films with an ending or moved ions that keep their phase. The largest gain was 0.09 J/m², or 8% of their mean surface energy. The records give the forms so found, but a film with no such start may have missed as much."], "members": [{"member": "n = 1", "note": "A film that we count as having left this phase is 0.30 J/m² lower in r²SCAN+rVV10. Any faces with which it leaves its phase are passed over, so its faces needn't be those that it has at other thicknesses.", "r²SCAN+rVV10": 2.72}, {"member": "n = 3", "note": "A film that we count as having left this phase is 0.29 J/m² lower in r²SCAN+rVV10. Any faces with which it leaves its phase are passed over, so its faces needn't be those that it has at other thicknesses.", "r²SCAN+rVV10": 1.05}]}]}